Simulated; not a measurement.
{"formula": "NbWNi14", "space_group": "P4/mmm", "property": "relaxed structure and formation energy", "method": {"name": "r²SCAN", "program": "dft", "known_error": "On magnetic metals in our tests, it missed measured formation enthalpies by 0.08 eV per atom and volumes by 2% on average. Its competing phases and elements may have used any of our builds. Put on one zero, their energies agreed within 0.13 meV per atom in nine of ten, but about one magnetic run in fifty ended in another state."}, "notes": ["A learned potential took the relaxation's first steps, and DFT finished it. No distortion of lower symmetry was looked for, except any that an order of spins or orbitals brings, so the crystal may be unstable against one.", "The values with spin–orbit coupling rest on a further run, with no atom moved and the spins started along c. All the others leave it out.", "The hull is built from a list of measured and predicted phases of these elements, in the same method. Most of those were relaxed by a learned potential and then loosely by DFT, which in a few left the potential's cell as it was.", "In our tests the cohesive energies of 22 transition metals missed by 0.4 eV per atom on average, and a compound carries its elements' errors in proportion.", "The states at the Fermi level are averaged over about 0.1 eV.", "A label such as Ni1 counts that element's sites, in the structure's order.", "The formation energy is relative to bcc Nb, bcc W and ferromagnetic fcc Ni.", "Our list of phases has no other structure of this formula, so none was compared.", "r²SCAN can give a metal moments that are too large, or that the real one lacks, and can choose the wrong order."], "structure": {"cell": {"a": 5.06, "c": 6.979}, "sites": [["Nb", "1a", 0, 0, 0], ["W", "1c", 0.5, 0.5, 0], ["Ni", "1b", 0, 0, 0.5], ["Ni", "1d", 0.5, 0.5, 0.5], ["Ni", "2e", 0, 0.5, 0.5], ["Ni", "2f", 0, 0.5, 0], ["Ni", "8r", 0.2522, 0.2522, 0.2556]], "relaxed_in": "r²SCAN", "before_relaxation": {"source": "a calculated one from the Alexandria database", "space_group": "P4/mmm", "cell": {"a": 5.112, "c": 7.08}, "sites": [["Nb", "1a", 0, 0, 0], ["W", "1c", 0.5, 0.5, 0], ["Ni", "1b", 0, 0, 0.5], ["Ni", "1d", 0.5, 0.5, 0.5], ["Ni", "2e", 0, 0.5, 0.5], ["Ni", "2f", 0, 0.5, 0], ["Ni", "8r", 0.2524, 0.2524, 0.2548]]}}, "values": {"formation_energy_eV_per_atom": -0.052, "energy_above_hull_meV_per_atom": 37, "cohesive_energy_eV_per_atom": 5.02, "band_gap_eV": 0.0, "states_at_fermi_level_per_eV_per_atom": 0.94, "unenhanced_sommerfeld_coefficient_mJ_per_K2_per_mol_of_atoms": 2.21, "density_g_per_cm3": 10.21, "volume_Å3_per_atom": 11.17, "magnetic_order": "ferromagnetic", "kind_of_order_is_decided_in_this_method": true, "net_moment_μB_per_formula_unit": 3.86, "formation_energy_with_spin_orbit_eV_per_atom": -0.052, "band_gap_with_spin_orbit_eV": 0.0, "states_at_fermi_level_with_spin_orbit_per_eV_per_atom": 0.94, "dimensions_of_bonding": 3, "is_polar": false, "nearest_neighbours_Å": {"Ni–Ni": 2.46, "W–Ni": 2.52, "Nb–Ni": 2.53}, "neighbours": {"Nb": "12 Ni (4 at 2.53 and 8 at 2.54 Å) [cuboctahedron]", "W": "12 Ni (8 at 2.52 and 4 at 2.53 Å) [cuboctahedron]", "Ni1, Ni2 and Ni3": "12 Ni at 2.46 to 2.53 Å [cuboctahedron]", "Ni4": "8 Ni at 2.53 Å, 2 Nb at 2.53 Å and 2 W at 2.53 Å [cuboctahedron]", "Ni5": "10 Ni at 2.46 to 2.55 Å, 1 W at 2.52 Å and 1 Nb at 2.54 Å [cuboctahedron]"}, "shortest_distances_of_other_pairs_Å": {"Nb–W": 3.58}, "lowest_mixture_of_other_formulas": [{"formula": "NbWNi6", "space_group": "Pmm2", "share_of_atoms": 0.5, "formation_energy_eV_per_atom": -0.179, "structure_is_by_analogy": true}, {"formula": "Ni", "share_of_atoms": 0.5}], "energy_above_that_mixture_meV_per_atom": 37}, "run_times": {"relaxation_and_ground_state": ["The learned potential PET-OMat, first guess at the structure, which DFT may not use (16 atoms): 9 s on 4 vCPUs (AMD EPYC).", "r²SCAN single point, 5 runs (16 atoms): from 28 s (256 k-points, light settings) to 94 s (256 k-points, spin-polarised, light settings) on 4 vCPUs (Intel Xeon), summing to 5.8 min.", "r²SCAN single point, 12 runs (spin-polarised): from 16 s (16 atoms, 256 k-points, light settings) to 1.8 min (32 atoms, 588 k-points) on 16 vCPUs, summing to 11 min.", "r²SCAN relaxation, 2 runs (spin-polarised, 5 steps): 47 s (16 atoms, 216 k-points) and 3.3 min (32 atoms, 588 k-points) on 16 vCPUs.", "r²SCAN single point, with its SCF unconverged (16 atoms, 256 k-points, spin-polarised, light settings): 10 min on 4 vCPUs (Intel Xeon).", "r²SCAN single point (16 atoms, 256 k-points, spin-polarised, light settings): 4.2 min on 16 vCPUs (Intel Xeon).", "r²SCAN single point with band energies (16 atoms, 1,176 k-points, bands at 138 k-points, spin-polarised): 2.4 min on 16 vCPUs (Intel Xeon).", "r²SCAN single point with density of states (16 atoms, 108 k-points, 864-point k-mesh for the density of states, spin-polarised): 14 s on 16 vCPUs (AMD EPYC).", "r²SCAN+SOC single point with density of states (16 atoms, 108 k-points, 864-point k-mesh for the density of states): 2.1 min on 16 vCPUs (Intel Xeon).", "Together these used 7.5 vCPU-hours."]}}